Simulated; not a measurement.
{"formula": "TiNi2Pd", "space_group": "P4/mmm", "property": "orbital make-up of the electronic states", "method": {"name": "r²SCAN, with Löwdin's projections of the states", "program": "our DFT code", "known_error": "In our tests on 61 crystals, our DFT code and VASP agreed within 0.05 eV on a centre and 1 point on a share nine times in ten, but another choice of orbitals often changes a share by 10 to 60% of itself, and typically moves a centre by 0.1 eV, or by 0.3 for an early metal's d and 0.7 for a metal's p."}, "notes": ["Our DFT code projects the states on free atoms' orbitals, made orthogonal by Löwdin's method, and our own script averages over energy, so counts and shares are approximate.", "A shell's centre is the mean energy of the middle 80% of its filled states, over all its element's atoms, and its marks are the means around their 10% and 90% points. Its count includes its share of the bonds, so a formally empty shell has one too.", "Energies are from the Fermi level, and states are counted down to −12 eV, or −17 for Ti 3d. A shell may have gaps between its marks, so its centre is a mean and needn't be a level. Weight in a distant band can pull a mark far out, and the centre too.", "Densities of states are of both spins, and are converged to about 5%, except beside narrow peaks and in dips. Those at the Fermi level are averaged over about 0.1 eV, so beside a steep edge they take in its tail.", "The rest of the states lies in shells that aren't named, such as most elements' outer s, or in no orbital, as between the atoms. Most metals' empty p shells aren't projected on, so their neighbours' counts and shares take in part of that weight."], "structure": {"cell": {"a": 3.707, "c": 3.656}, "sites": [["Ti", "1a", 0, 0, 0], ["Ni", "2e", 0, 0.5, 0.5], ["Pd", "1c", 0.5, 0.5, 0]], "relaxed_in": "r²SCAN", "starting_structure": "a calculated one from the Alexandria database"}, "values": {"filled_shells": {"Ti 3d": {"electrons_per_atom": 2.8, "centre_eV": -3.29, "lower_mark_eV": -5.7, "upper_mark_eV": -1.4}, "Ni 3d": {"electrons_per_atom": 8.9, "centre_eV": -2.46, "lower_mark_eV": -4.3, "upper_mark_eV": -1.3}, "Pd 4d": {"electrons_per_atom": 9.2, "centre_eV": -4.66, "lower_mark_eV": -5.9, "upper_mark_eV": -2.2}}, "states_at_the_fermi_level_per_eV_per_atom": 0.23, "mean_states_per_eV_per_atom_in_ranges_from_the_fermi_level": {"−1.5 to 0 eV": 0.58, "−0.3 to 0 eV": 0.088, "0 to 0.3 eV": 1.24, "0 to 1.5 eV": 1.38}, "shares_at_the_fermi_level_percent": {"Ti 3d": 53, "Ni 3d": 21, "Pd 4d": 5, "the rest": 21}, "states_at_the_fermi_level_per_eV_per_atom_of_its_element": {"Ti 3d": 0.49, "Ni 3d": 0.099, "Pd 4d": 0.042}}, "ground_state": {"method": "r²SCAN", "program": "our DFT code", "energy_above_hull_meV_per_atom": 55, "magnetic_order": "none"}, "notes_on_the_results": {"notes": ["Within 1.5 eV of the Fermi level the density of states, per eV and atom and averaged over about 0.1 eV, is highest (2.68) at +0.35 eV. It stays above half of that from +0.18 to +0.88 eV. Within 1.5 eV of the Fermi level it is lowest (0.045) at −0.35 eV."]}, "run_times": {"this_property": ["Our DFT code, r²SCAN single point with density of states (4 atoms, 10×10×10 k-mesh, 18×18×18 k-mesh for the density of states): 24 s on 4 vCPUs (AMD EPYC)."]}}